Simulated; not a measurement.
{"kind": "a ferroelectric domain wall's energy and its barrier to moving", "material": "MgSe", "phase": "wurtzite (P6₃mc), whose non-polar parent has flat hexagonal layers. That phase is assumed, and needn't be the stable one, nor switch in practice", "condition": "a bulk crystal strained across its polar axis, by −3% in both directions, with c relaxed, as in a film", "wall": "180° wall on (21-30), an IDB* with a kink every 2½ cells, whose step moves those kinks", "method": "Plane-wave PAW DFT at 0 K, with no applied field and no zero-point energy, in our DFT code, whose builds are named with the runs below. The main method is r²SCAN+rVV10, on whose forces the structures were relaxed. The periodic cell has 108 sites and two walls, and is 36 Å long. Its first two vectors are the single domain's, and its third was free, under that domain's own stress, so that the energies are enthalpies. The two domains were joined at a plane and relaxed, from 3 starts. The learned potential PET-MAD then relaxed 15 shaken or shifted copies of one wall, and DFT tried 1 of the other forms that it found. The step is a climbing elastic band of 7 images, on which one wall moves by 1.34 Å to its next like place, everywhere at once. PET-MAD relaxed 4 starting paths, and DFT 1 of them, with steps that the potential proposed. All that was done again in r²SCAN and PBEsol, each from its own relaxed crystal. The values in LDA and HSE06 are single points on the main method's structures, stretched to each one's own lattice, which tend to agree better than separate relaxations would. Our DFT code's energies are on a 3×2×1 k-mesh through Γ, where the relaxations had it shifted, at a cutoff of 450 eV (300 in HSE06). Its search for lower electronic states was on for each of those points, which were closed shells, without spin. A real wall moves far more easily, by small nuclei and with the help of heat.", "numerical_checks": "In a few early wurtzites and PbTiO₃, VASP's wall energies and barriers on the same structures lay within 3% of these. In 19 walls a search three times as wide changed no energy by over 0.1%, and lowered no barrier by over 3.4 mJ/m² (7%). In short cells of 17 wurtzites and PbTiO₃ the RPA's wall energies lay 3 to 14% over r²SCAN's, and its barriers within 9%. In AgI, CuI and CuBr its energies were 25 to 290% higher, and its barriers up to 41%. In nine fluorites its energies lay within 3%, but for the Pbca wall's, which were about 10 mJ/m² (35 to 71%) lower, and its barriers were up to 54% higher. In longer cells GaN's values moved by under 1%, and the energy and barrier of PbTiO₃'s 90° wall by 1.5 and 11%.", "series": ["The 180° wall on (21-30), an IDB* with a kink every 2½ cells, whose step moves those kinks, in bulk MgSe that is strained across its polar axis, changing the biaxial strain"], "lab_check": "No measured barrier or binding energy was found, nor any directly measured wall energy, so those are unchecked. The main method met five of six marks on walls' structure and gap, which were set beforehand. At GaN's (10-10) wall one domain's Ga layers lie 7.5 pm along c from the other's N layers, against a measured 8 ± 1 (7% less), and the wall expands by 4.7 pm, against 0 ± 4, which is the miss (1.7% of the planes' spacing; Labat et al., doi:10.1021/acsnano.5b03857). That plane is lower than (11-20), as is seen. The gap there is unchanged within 0.4%, where luminescence suggests a fall of 0.55% (arXiv:1607.04036). That met its mark only barely, so small changes of a gap shouldn't be trusted. In GaN with 31% Sc, the steps between facing columns are 2% larger for the metals, and 15% smaller for N, than those imaged in a film that its authors modelled at that share (arXiv:2312.08645).", "wall_energy_mJ_per_m2": {"r²SCAN+rVV10": 122.9, "r²SCAN": 111.0, "PBEsol": 107.5, "LDA": 119.9, "HSE06": 102.7}, "barrier_to_one_step_mJ_per_m2": {"r²SCAN+rVV10": 85.4, "r²SCAN": 84.3, "PBEsol": 78.4, "LDA": 83.8, "HSE06": 81.8}, "agreement": "The methods agree on the sign of the wall's energy, and span 16% of the largest value. The methods agree on the sign of the barrier, and span 8% of the largest value.", "frame": "The wall lies in the xy plane, with the domain A above it and B below, and a step moves it upwards, so that B grows. From the non-polar parent, A's cations are shifted against its anions towards +x, and B's towards −x, and at a 90° wall both towards +z as well. A row is a line of atoms along x.", "in_r²SCAN+rVV10": {"single_domain": {"lattice_Å": {"a": 4.082, "c": 6.974}, "tensile_stress_GPa": {"a": -2.7, "c": 0.0}, "change_of_polarisation_as_the_wall_passes_by_Berry_phases_µC_per_cm2": 112.4}, "expansion_across_the_wall_pm": 10, "offset_of_A's_cation_lattice_from_B's_along_x_and_y_pm": [125, -1], "rows_across_the_wall": {"columns": "element, height above the wall (Å), shift along x (Å) from the middle of its three anions in the basal plane and the two along c", "rows": ["Mg -8.5 -0.928", "Mg -7.6 -0.928", "Mg -7.1 -0.928", "Mg -6.2 -0.926", "Mg -5.8 -0.932", "Mg -4.9 -0.930", "Mg -4.5 -0.933", "Mg -3.6 -0.926", "Mg -3.1 -0.929", "Mg -2.2 -0.922", "Mg -1.8 -0.818", "Mg -0.9 -0.806", "Mg -0.4 -0.813", "Mg 0.4 0.813", "Mg 0.9 0.806", "Mg 1.8 0.817", "Mg 2.2 0.922", "Mg 3.1 0.929", "Mg 3.6 0.926", "Mg 4.5 0.933", "Mg 4.9 0.930", "Mg 5.8 0.932", "Mg 6.2 0.926", "Mg 7.1 0.928", "Mg 7.6 0.928", "Mg 8.5 0.928", "Mg 8.9 0.928"]}, "bonds_and_charges": {"about": "An ion's neighbours are the counter-ions within 1.27 times the mean of its three shortest bonds.", "in_a_domain": {"Mg": {"ions_by_number_of_neighbours": {"4": 2}, "shortest_mean_longest_bond_Å": [2.533, 2.54, 2.559], "least_and_most_Bader_charge": [1.65, 1.65]}, "Se": {"least_and_most_Bader_charge": [-1.65, -1.65]}}, "within_2.9_Å_of_the_wall": {"Mg": {"ions_by_number_of_neighbours": {"4": 8}, "shortest_mean_longest_bond_Å": [2.506, 2.533, 2.575], "least_and_most_Bader_charge": [1.65, 1.65]}, "Se": {"least_and_most_Bader_charge": [-1.65, -1.65]}}, "the_same_at_the_top_of_the_step": {"Mg": {"ions_by_number_of_neighbours": {"3": 1, "4": 8}, "shortest_mean_longest_bond_Å": [2.477, 2.527, 2.609], "least_and_most_Bader_charge": [1.65, 1.66]}, "Se": {"least_and_most_Bader_charge": [-1.66, -1.64]}}}, "step": {"wall's_area_in_the_cell_Å2": 75.3, "images'_energies_meV": [0, 195, 401, 297, 182, 308, 401, 183, 0], "share_of_the_step's_dipole_by_formal_charges": [0.0, 0.11, 0.28, 0.4, 0.5, 0.61, 0.72, 0.89, 1.0], "furthest_move": "Mg, by 1.26 Å", "order": "The cell's 2 moving rows go one after another.", "field_that_would_tilt_every_image_below_the_start_to_first_order_MV_per_cm": 24.0}}, "in_r²SCAN": {"lattice_Å": {"a": 4.095, "c": 6.991}, "tensile_stress_GPa": {"a": -2.8, "c": 0.0}, "change_of_polarisation_as_the_wall_passes_by_Berry_phases_µC_per_cm2": 111.4}, "in_PBEsol": {"lattice_Å": {"a": 4.094, "c": 6.98}, "tensile_stress_GPa": {"a": -2.4, "c": 0.0}, "change_of_polarisation_as_the_wall_passes_by_Berry_phases_µC_per_cm2": 111.3}, "band_edges": {"about": "On the k-mesh, with the potentials lined up in the middles of the domains.", "r²SCAN+rVV10": {"gap_of_a_single_domain_eV": 3.362, "gap_of_the_cell_with_walls_eV": 3.413, "shifts_of_its_valence_and_conduction_edges_eV": [-0.01, 0.04]}, "HSE06": {"gap_of_a_single_domain_eV": 3.655, "gap_of_the_cell_with_walls_eV": 3.711, "shifts_of_its_valence_and_conduction_edges_eV": [-0.01, 0.04]}}, "structure_in_r²SCAN+rVV10": {"about": "The atoms within 5.5 Å of the plane where the domains were joined, in Å.", "cell": [[6.974, 0.0, 0.0], [0.0, 10.801, 0.0], [-0.001, 3.833, 36.269]], "atoms": ["Mg -0.553 6.961 -4.947", "Se 3.863 6.941 -4.950", "Mg 2.931 9.253 -4.501", "Se 0.372 9.271 -4.479", "Mg -0.549 3.116 -3.608", "Se 3.875 3.089 -3.630", "Mg 2.938 5.388 -3.171", "Se 0.387 5.420 -3.167", "Mg -0.552 10.049 -2.243", "Se 3.875 10.018 -2.275", "Mg 2.921 1.518 -1.908", "Se 0.348 1.559 -1.847", "Mg -0.558 6.226 -0.972", "Se 3.844 6.174 -0.957", "Mg 2.923 8.465 -0.529", "Se 0.354 8.507 -0.474", "Mg 0.705 2.335 0.535", "Se 3.275 2.293 0.479", "Mg 4.186 4.574 0.973", "Se -0.216 4.626 0.957", "Mg 0.707 9.281 1.913", "Se 3.280 9.240 1.853", "Mg 4.180 0.751 2.248", "Se -0.247 0.782 2.280", "Mg 0.691 5.412 3.171", "Se 3.241 5.381 3.167", "Mg 4.177 7.684 3.614", "Se -0.247 7.710 3.635", "Mg 0.697 1.546 4.507", "Se 3.256 1.528 4.485", "Mg 4.181 3.839 4.947", "Se -0.235 3.859 4.949"]}, "run_times": ["r²SCAN+rVV10 relaxation of the unit cell in our DFT code, with starts or steps proposed by the learned potential PET-MAD, and its Berry phases, 2 runs (4 atoms): 32 to 45 s each on 8 vCPUs (AMD EPYC).", "r²SCAN+rVV10 relaxations and elastic bands of a clean wall in our DFT code, with starts or steps proposed by the learned potential PET-MAD (108 atoms): 2,736 s on 16 vCPUs (Intel Xeon).", "r²SCAN+rVV10 single points in our DFT code, with a search for lower electronic states (108 atoms): 182 s on 16 vCPUs (Intel Xeon).", "LDA relaxation of the unit cell in our DFT code, with starts or steps proposed by the learned potential PET-MAD, and its Berry phases, 2 runs (4 atoms): 45 to 144 s each on 8 vCPUs (Intel Xeon).", "LDA single points in our DFT code, with a search for lower electronic states (108 atoms): 121 s on 16 vCPUs (Intel Xeon).", "HSE06 relaxation of the unit cell in our DFT code, with starts or steps proposed by the learned potential PET-MAD, 2 runs (4 atoms): 87 to 109 s each on 8 vCPUs (Intel Xeon).", "HSE06 single points in our DFT code, with a search for lower electronic states (108 atoms): 2,247 s on 16 vCPUs (Intel Xeon 6975P-C).", "r²SCAN relaxation of the unit cell in our DFT code, with starts or steps proposed by the learned potential PET-MAD, and its Berry phases, 2 runs (4 atoms): 40 to 87 s each on 8 vCPUs (AMD EPYC, Intel Xeon).", "r²SCAN relaxations and elastic bands of a clean wall in our DFT code, with starts or steps proposed by the learned potential PET-MAD (108 atoms): 1,250 s on 16 vCPUs (Intel Xeon 6975P-C).", "r²SCAN single points in our DFT code, with a search for lower electronic states (108 atoms): 96 s on 16 vCPUs (AMD EPYC).", "PBEsol relaxation of the unit cell in our DFT code, with starts or steps proposed by the learned potential PET-MAD, and its Berry phases, 2 runs (4 atoms): 23 to 66 s each on 8 vCPUs (AMD EPYC, Intel Xeon).", "PBEsol relaxations and elastic bands of a clean wall in our DFT code, with starts or steps proposed by the learned potential PET-MAD (108 atoms): 1,360 s on 16 vCPUs (Intel Xeon).", "PBEsol single points in our DFT code, with a search for lower electronic states (108 atoms): 90 s on 16 vCPUs (AMD EPYC)."]}